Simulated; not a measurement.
{"title": "Ge₂H₆(g) + Cl* → GeH₃* + GeH₃Cl(g), at a surface Ge atom on Cl-covered Ge(111)", "sort": "exchange with a surface group", "process": "epitaxy on Ge from the vapour, or its doping, pretreatment or contamination", "equation": "Ge₂H₆(g) + Cl* → GeH₃* + GeH₃Cl(g)", "surface": "Cl-covered Ge(111): unreconstructed. Each dangling bond bears Cl. The site is a surface Ge atom. In the equation, * marks a group on the surface.", "molecules": ["digermane"], "series": [{"series": "exchange with a surface group, as the reaction changes (crystal: Ge; face: (111); cover of the other sites: Cl; at a surface Ge atom)", "what_changes": "the reaction", "here": "Ge₂H₆(g) + Cl* → GeH₃* + GeH₃Cl(g)"}, {"series": "exchange with a surface group, as the crystal changes (reaction: Ge₂H₆(g) + Cl* → GeH₃* + GeH₃Cl(g); face: (111); cover of the other sites: Cl)", "what_changes": "the crystal", "here": "Ge, at a surface Ge atom"}, {"series": "exchange with a surface group, as the face changes (reaction: Ge₂H₆(g) + Cl* → GeH₃* + GeH₃Cl(g); crystal: Ge; cover of the other sites: Cl; at a surface Ge atom)", "what_changes": "the face", "here": "(111)"}], "method": {"slab": "The slab has 8 atomic layers, and was built at the bulk's r²SCAN+rVV10 lattice constants. Its lowest two layers are held, as is the underside's ending of H. The top's reconstruction and cover were chosen, and weren't tested against others. For this record DFT relaxed all but the 27 held atoms of the slab's 90 (Ge₇₂H₉Cl₉), in a periodic cell of 12.00 by 12.00 Å at 120° (1.25 nm²) that is 27.5 Å high.", "dft": "Plane-wave PAW DFT in our DFT code, with a cutoff of 510 eV (around which the plane waves fade out), a 2×2 mesh of k-points shifted from Γ by 0.5 and 0.5 of a step, Gaussian smearing of 0.02 eV and a dipole correction. Each gas is one molecule in a box, at the same cutoff. Structures were converged on r²SCAN+rVV10's own forces, to 0.03 eV/Å unless a doubt says otherwise, by our optimiser, in which a learned potential only chooses the next point. Each energy is then a single point with a search for lower electronic states, magnetic ones included. The values in HSE06-D3(BJ), rev-vdW-DF2 and RPBE are such single points on r²SCAN+rVV10's structures, and not those methods' own minima or saddles. RPBE has no dispersion term, so can put a state that dispersion binds, as it does a large adsorbed molecule, far too high.", "search": "Paths were searched with the potential PET-MAD (PET-MAD-S 1.6, learned from r²SCAN without spin), with D3(BJ) added. From 1 choice of reacting atoms it relaxed 240 poses with the bonds half made, tried to climb from 48 of them to saddles, and drove the bonds from 78 other starts, and found 0 paths. A path, or another reaction altogether, may exist.", "zero_point_terms": "They are harmonic, from the vibrations of 13 atoms at and around the reacting bonds, with all the others held. Each is for r²SCAN+rVV10's own states, and needn't suit a method whose value is between others.", "warnings": "The optimiser's points go through the program's interface for dynamics, which can warn of a trajectory's energy whenever the search jumps to an unrelated structure. A real change of electronic state at a given structure shows against its single point, and is then listed as a doubt."}, "known_errors": ["This sort of step hasn't been checked against measurements. Where 17 of our saddles' energies from the gas were set against experiments, mostly for small molecules on silicon and metals, r²SCAN+rVV10 was off by 0.38 eV on average (70% of their mean size), and too low in 16. On the same structures the error was 0.30 eV (55%) in rev-vdW-DF2, 0.28 eV (51%) in RPBE.", "In 94 random steps of this kind, a second search with two to four times the tries found a path more than 0.1 eV lower, or one with no barrier, in 6, where barriers averaged 1.0 eV. Six slower ones hadn't ended, and neither search can find a mechanism that wasn't among its routes.", "On our structures, mostly of non-metals, VASP's single points repeated 133 of r²SCAN+rVV10's barriers to 0.008 eV on average (1% of their mean size), and 159 reaction energies to 0.012 eV (1%). A finer k-mesh moved such values by under 0.01 eV on average (under 1%), and by 0.17 eV at most.", "Energies are electronic ones, extrapolated to no smearing, with no zero-point, thermal or entropy terms and no spin–orbit coupling. They hold for this slab and coverage, and the slab's size wasn't varied for this case."], "reacting_bonds": {"where_the_product's_search_began": "the two bonds swap partners", "bonds_to_form": ["Ge91–Ge5", "Ge92–Cl89"], "bonds_to_break": ["Ge91–Ge92", "Ge5–Cl89"]}, "outcome": "No path for this step was found, so the barrier is unknown. One search ended thus: “The search with the potential found no path.” The product is the lowest that a separate search with the potential found, relaxed by DFT.", "values": [{"quantity": "barrier", "definition": "No path was found.", "eV": null}, {"quantity": "reaction energy", "definition": "The energy of the products apart less that of the reactants apart. It's negative where the step releases energy.", "eV": {"r²SCAN+rVV10": -0.37, "HSE06-D3(BJ)": -0.47, "rev-vdW-DF2": -0.38, "RPBE": -0.18}, "agreement": "The slab's 3 methods with dispersion agree on the sign, and span 0.10 eV, or 27% of r²SCAN+rVV10's value. RPBE, without dispersion, has the same sign as r²SCAN+rVV10.", "zero_point_term_to_add_eV": {"r²SCAN+rVV10": 0.02}}], "states": {"about": "All of these are r²SCAN+rVV10's, unless a key names another method. An atom's number is its place in the cell, and a bonded neighbour is any atom within about 1.3 times the sum of the covalent radii, which at a saddle can be a mere contact. Stiff vibrations are the harmonic ones above 1300 cm⁻¹, of the atoms around the reacting bonds alone. Bader's charges are left out where their basins were doubtful, and on a slab with covalent bonds between like atoms, where their signs can mislead. Löwdin's are on another scale, and are too positive by the electrons that their orbitals miss, as their mean shows. A slab's gap and edges are those of the whole thin slab at its k-points, surface states and underside included, so they aren't the material's own. Those points omit Γ, so they can overstate even the slab's gap, and serve only to compare states. Where a molecule has no bound empty level, its LUMO is a state of its box. The dipole is the whole cell's, and is positive where its positive end is on top.", "in_order": [{"state": "the surface before the step", "is": "a minimum", "lengths_Å": {"Ge5–Cl89": 2.15}, "bonded_neighbours_Å": {"Ge5": "Cl89 2.15, Ge18 2.44, Ge14 2.44, Ge17 2.44", "Cl89": "Ge5 2.15"}, "loewdin_charges_e": {"Ge5": 0.34, "Cl89": -0.19, "mean of all atoms": 0.03}, "gap_eV": {"r²SCAN+rVV10": 1.17, "HSE06-D3(BJ)": 1.54}, "band_edges_from_the_vacuum_eV": {"r²SCAN+rVV10": {"highest_filled": -6.24, "lowest_empty": -5.07}, "HSE06-D3(BJ)": {"highest_filled": -6.49, "lowest_empty": -4.95}}, "dipole_e_Å": -1.17}, {"state": "the arriving gas", "is": "a molecule of Ge₂H₆", "lengths_Å": {"Ge91–Ge92": 2.4}, "stiff_vibrations_per_cm": [2136, 2141, 2145, 2146, 2155, 2156], "bonded_neighbours_Å": {"Ge91": "H98 1.52, H97 1.52, H96 1.52, Ge92 2.40", "Ge92": "H94 1.52, H95 1.52, H93 1.52, Ge91 2.40"}, "loewdin_charges_e": {"Ge91": 0.28, "Ge92": 0.28, "mean of all atoms": 0.04}, "homo_lumo_gap_eV": {"r²SCAN+rVV10": 6.99, "HSE06-D3(BJ)": 7.16}}, {"state": "the surface after the step", "is": "a minimum", "lengths_Å": {"Ge91–Ge5": 2.45}, "stiff_vibrations_per_cm": [2171, 2203, 2204], "bonded_neighbours_Å": {"Ge5": "Ge18 2.45, Ge14 2.45, Ge17 2.45, Ge91 2.45", "Ge91": "H96 1.52, H97 1.52, H98 1.52, Ge5 2.45"}, "loewdin_charges_e": {"Ge5": 0.03, "Ge91": 0.33, "mean of all atoms": 0.03}, "gap_eV": {"r²SCAN+rVV10": 1.2, "HSE06-D3(BJ)": 1.56}, "band_edges_from_the_vacuum_eV": {"r²SCAN+rVV10": {"highest_filled": -5.93, "lowest_empty": -4.73}, "HSE06-D3(BJ)": {"highest_filled": -6.16, "lowest_empty": -4.6}}, "dipole_e_Å": -0.94}, {"state": "the leaving gas", "is": "a molecule of GeH₃Cl", "lengths_Å": {"Ge92–Cl89": 2.15}, "stiff_vibrations_per_cm": [2167, 2184, 2184], "bonded_neighbours_Å": {"Cl89": "Ge92 2.15", "Ge92": "H94 1.52, H95 1.52, H93 1.52, Cl89 2.15"}, "loewdin_charges_e": {"Cl89": -0.29, "Ge92": 0.65, "mean of all atoms": 0.05}, "homo_lumo_gap_eV": {"r²SCAN+rVV10": 6.64, "HSE06-D3(BJ)": 7.32}}]}, "structures": {"about": "Positions in Å of the reacting groups and the atoms that hold them, with the vacuum along +z. The slab is periodic in its plane, so two bonded atoms may be printed a cell apart. The minima and saddles are r²SCAN+rVV10's.", "the surface before the step": "Ge5 2.01 5.77 18.11; Ge14 2.01 3.46 17.33; Ge17 0.01 6.92 17.33; Ge18 4.01 6.92 17.33; Cl89 2.02 5.77 20.26", "the surface after the step": "Ge5 2.01 5.77 18.30; Ge14 2.02 3.51 17.35; Ge17 0.05 6.89 17.35; Ge18 3.96 6.91 17.35; Ge91 2.01 5.77 20.75; H96 0.57 5.65 21.18; H97 2.64 7.08 21.18; H98 2.84 4.57 21.18"}, "run_times": ["relaxations with the learned potential PET-MAD and D3(BJ) (90 atoms): 25 s on 8 vCPUs (AMD EPYC).", "search for the step's paths with the learned potential PET-MAD and D3(BJ), 2 runs (98 atoms): 7,640 to 12,712 s each on 16 vCPUs (AMD EPYC).", "r²SCAN+rVV10 relaxation in our DFT code, with the learned potential PET-MAD choosing the steps, 5 runs (90 to 98 atoms): 63 to 270 s each on 16 vCPUs (AMD EPYC, Intel Xeon).", "r²SCAN+rVV10 single point in our DFT code, with a search for lower electronic states, 5 runs (90 to 98 atoms): 130 to 194 s each on 16 vCPUs (AMD EPYC).", "r²SCAN+rVV10 relaxation of a molecule in our DFT code, with the learned potential PET-MAD choosing the steps, 2 runs (5 to 8 atoms): 21 to 46 s each on 8 vCPUs (AMD EPYC, Intel Xeon).", "r²SCAN+rVV10 single point of a molecule in our DFT code, with a search for lower electronic states, 2 runs (5 to 8 atoms): 20 to 36 s each on 8 vCPUs (AMD EPYC, Intel Xeon).", "r²SCAN+rVV10 search for saddles and their ends in our DFT code, with the learned potential PET-MAD choosing the steps (98 atoms): 5,211 s on 16 vCPUs (AMD EPYC).", "search for the lowest product with the learned potential PET-MAD and D3(BJ) (98 atoms): 232 s on 16 vCPUs (AMD EPYC).", "rev-vdW-DF2 single point of a molecule in our DFT code, with a search for lower electronic states, 2 runs (5 to 8 atoms): 14 to 24 s each on 8 vCPUs (AMD EPYC, Intel Xeon).", "RPBE single point of a molecule in our DFT code, with a search for lower electronic states, 2 runs (5 to 8 atoms): 6 to 26 s each on 8 vCPUs (AMD EPYC, Intel Xeon).", "HSE06-D3(BJ) single point of a molecule in our DFT code, with a search for lower electronic states, 2 runs (5 to 8 atoms): 18 to 45 s each on 8 vCPUs (AMD EPYC, Intel Xeon).", "rev-vdW-DF2 single point in our DFT code, with a search for lower electronic states, 5 runs (90 to 98 atoms): 313 to 514 s each on 16 vCPUs (AMD EPYC 9755, Intel Xeon).", "RPBE single point in our DFT code, with a search for lower electronic states, 5 runs (90 to 98 atoms): 130 to 308 s each on 16 vCPUs (AMD EPYC, Intel Xeon).", "HSE06-D3(BJ) single point in our DFT code, with a search for lower electronic states, 3 runs (90 to 98 atoms): 1,085 to 1,934 s each on 16 vCPUs (Intel Xeon).", "r²SCAN+rVV10 force constants by finite differences in our DFT code, 5 runs (90 to 98 atoms): 549 to 1,880 s each on 16 vCPUs (AMD EPYC, Intel Xeon).", "r²SCAN+rVV10 force constants by finite differences in our DFT code, 2 runs (5 to 8 atoms): 106 to 223 s each on 8 vCPUs (AMD EPYC, Intel Xeon).", "HSE06-D3(BJ) single point in our DFT code, with a search for lower electronic states, 2 runs (90 to 93 atoms): 31 s each on one H100."]}